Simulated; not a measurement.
{"reaction": "PCl5 → PCl4 + Cl", "what": "Loss of Cl from phosphorus pentachloride as a radical, in the gas", "about": "Each species is calculated as one uncharged molecule in vacuum, in its lowest form found, whatever its form in a real solid, liquid or vapour. Molecules are chosen to fill series, and some have never been made.", "series": ["Loss of Cl from MCl5 as a radical, in the gas", "Loss of Cl from PClₙ as a radical, in the gas"], "method": {"program": "The DFT code, in Gaussian basis sets, with all electrons and scalar relativity (X2C).", "structures": "Shapes, conformers and spins were searched with the learned potential OrbMol-v2. The lowest few of each spin were then relaxed in PBE0-D3(BJ), which also gave the harmonic vibrations. That used x2c-TZVPPall on C and H, and the energies' basis on other atoms.", "energies": "Single points on those structures, each with a search for lower electronic states, in x2c-TZVPPall (quadruple zeta from K on) with added diffuse functions, and with no counterpoise correction. Open shells are unrestricted, and so is a singlet where that lowers it. Each species has the spin that is lowest in ωB97M-V, which is the main method. ωB97M(2) is a double hybrid.", "CCSD(T)": "On restricted Hartree–Fock orbitals, in x2c-TZVPPall, plus MP2's change on going to x2c-QZVPPall with added diffuse functions. Hf to Hg instead have cc-pwCVTZ-PP and cc-pwCVQZ-PP, with core potentials. The valence is correlated, with any shells just under it, and the rest is frozen. It isn't extrapolated to a complete basis.", "thermal_terms": "An ideal gas at 1 bar, of rigid rotors with PBE0-D3(BJ)'s unscaled harmonic vibrations. The entropy of modes under about 100 cm⁻¹ is damped by Grimme's formula. Only one conformer counts, so entropies and free energies of floppy molecules are rough. All the methods share these terms, and the spin–orbit shift.", "charges_and_bond_orders": "Intrinsic charges and spin populations come from the DFT code's own form of intrinsic atomic orbitals, and bond orders are Wiberg–Mayer indices in similar orbitals.", "spin_orbit_coupling": "Only degenerate radicals' first-order lowering is counted, from their PBE0 orbitals, or for a free atom from the DFT code's built-in PBE atom."}, "check_against_measurements": "On 36 measured main-group bond enthalpies (nearly all to H, halogens or alkyls, and none of them to Ga or In), ωB97M-V is off by a mean of 10 kJ/mol (3.1%), and passes the marks that were set beforehand. Its changes between like molecules are 18% off, and 40 of the 40 clear ones have the right sign. The other methods' mean errors are PBE0-D3(BJ) 4.7% on 39, r²SCAN-D4 5.4% on 39, ωB97M(2) 3.3%, CCSD(T) 3.3% on 38. Cases that the two ωB97M functionals were probably fitted to don't count for those.", "check_of_the_search": "Of 139 random reactions that were searched again, with 2.5 times the effort and other random starts, 0 of 263 species and 2 of 32 saddles came out over 4 kJ/mol lower. The largest fall in a barrier was 41 kJ/mol (13%). The reaction enthalpies moved by a mean of 0.1 kJ/mol (0.04%). That leaves out 1 whose repeat hadn't ended.", "products_less_reactants": {"enthalpy_at_298_K_kJ_per_mol": {"ωB97M-V": 234.0, "PBE0-D3(BJ)": 226.0, "r²SCAN-D4": 218.5, "ωB97M(2)": 234.8, "CCSD(T)": 230.7}, "agreement": "The 5 values agree on its sign. They span 16 kJ/mol, or 7% of ωB97M-V's.", "its_parts_kJ_per_mol": {"ωB97M-V electronic energy": 241.2, "spin–orbit shift": -3.7, "PBE0-D3(BJ) zero-point energy": -7.4, "heating to 298 K": 3.8}, "PBE0-D3(BJ)_entropy_at_298_K_J_per_mol_K": 163, "ωB97M-V_Gibbs_energy_at_1_bar_kJ_per_mol": {"298 K": 185, "500 K": 152, "700 K": 119}, "D3(BJ)_dispersion's_part_of_PBE0's_value_kJ_per_mol": 10.9}, "the_broken_bond_in_PBE0-D3(BJ)": {"ligand": "Cl", "distances_Å": {"P–Cl": 2.125}, "bond_order": 0.68, "relaxed_force_constant_N_per_m": 164, "ligand's_intrinsic_charge_e": -0.33, "ligand's_Bader_charge_e": -0.51, "electronic_energy_to_part_the_unrelaxed_fragments_kJ_per_mol": 284, "their_relaxation_afterwards_kJ_per_mol": {"the rest": -52, "the ligand": 0}}, "ceilings_on_the_rate": {"method": "A rough ceiling, as no path was searched: the equilibrium constant, times the rate at which the two products would rejoin if every collision of hard spheres 5 Å across did so, and at most kT/h. A barrier to rejoining, a change of spin or the need to line up makes the real rate lower, perhaps by powers of ten. It's the forward rate alone, in the high-pressure limit, so a small molecule at a reactor's pressure can be far slower, and a surface far faster. The rates aren't checked against measurements, and an error of 10 kJ/mol changes one 8-fold at 300 °C. The methods share their entropies, whose error can be tenfold too, and isn't in the spread.", "200 °C": {"log10_of_the_rate_per_s": {"ωB97M-V": -7.4, "PBE0-D3(BJ)": -6.6, "r²SCAN-D4": -5.7, "ωB97M(2)": -7.5, "CCSD(T)": -7.1}, "spread_across_methods_in_powers_of_ten": 1.8, "in_ωB97M-V": {"set_by": "the products' parting", "ΔH_kJ_per_mol": 234, "log10_of_the_prefactor_of_exp(−ΔH/RT)_per_s": 18.4}}, "300 °C": {"log10_of_the_rate_per_s": {"ωB97M-V": -2.9, "PBE0-D3(BJ)": -2.2, "r²SCAN-D4": -1.5, "ωB97M(2)": -3.0, "CCSD(T)": -2.6}, "spread_across_methods_in_powers_of_ten": 1.5, "in_ωB97M-V": {"set_by": "the products' parting", "ΔH_kJ_per_mol": 234, "log10_of_the_prefactor_of_exp(−ΔH/RT)_per_s": 18.4}}, "400 °C": {"log10_of_the_rate_per_s": {"ωB97M-V": 0.2, "PBE0-D3(BJ)": 0.8, "r²SCAN-D4": 1.4, "ωB97M(2)": 0.2, "CCSD(T)": 0.5}, "spread_across_methods_in_powers_of_ten": 1.3, "in_ωB97M-V": {"set_by": "the products' parting", "ΔH_kJ_per_mol": 234, "log10_of_the_prefactor_of_exp(−ΔH/RT)_per_s": 18.4}}}, "species": [{"species": "PCl5", "name": "phosphorus pentachloride", "formula": "Cl5P", "spin": "singlet", "starts_relaxed": {"by the learned potential": 16, "by DFT, until clearly higher": 3}, "in_PBE0-D3(BJ)": {"bonds_to_the_centre": [{"ligand": "Cl", "count": 2, "distances_Å": {"P–Cl": 2.125}, "bond_order": 0.68, "relaxed_force_constant_N_per_m": 164, "ligand's_intrinsic_charge_e": -0.33}, {"ligand": "Cl", "count": 3, "distances_Å": {"P–Cl": 2.022}, "bond_order": 0.85, "relaxed_force_constant_N_per_m": 248, "ligand's_intrinsic_charge_e": -0.19}], "angles_degrees": {"Cl–P–Cl": [90, 120, 180]}, "centre's_charge_e": {"intrinsic": 1.23, "Bader": 2.55}, "dipole_moment_D": 0.0, "highest_filled_level_eV": -8.65, "orbital_gap_eV": 5.28, "zero_point_energy_kJ_per_mol": 23.2, "entropy_at_298_K_J_per_mol_K": 364, "strongest_harmonic_infrared_bands_[cm⁻¹,km/mol]": [[273, 4], [298, 7], [471, 316], [588, 320]], "atoms_Å": "P 0.000 0.000 0.000; Cl 1.329 1.657 -0.078; Cl 1.163 -0.866 1.409; Cl -1.329 -1.657 0.079; Cl 0.342 -0.368 -1.959; Cl -1.506 1.234 0.548"}}, {"species": "PCl4", "name": "phosphorus tetrachloride", "formula": "Cl4P", "spin": "doublet", "⟨S²⟩_in_ωB97M-V": 0.756, "starts_relaxed": {"by the learned potential": 16, "by DFT, until clearly higher": 3}, "in_PBE0-D3(BJ)": {"bonds_to_the_centre": [{"ligand": "Cl", "count": 2, "distances_Å": {"P–Cl": 2.015}, "bond_order": 0.92, "relaxed_force_constant_N_per_m": 275, "ligand's_intrinsic_charge_e": -0.19}, {"ligand": "Cl", "count": 2, "distances_Å": {"P–Cl": 2.143}, "bond_order": 0.75, "relaxed_force_constant_N_per_m": 123, "ligand's_intrinsic_charge_e": -0.28}], "angles_degrees": {"Cl–P–Cl": [100, 104, 148]}, "centre's_charge_e": {"intrinsic": 0.95, "Bader": 1.9}, "centre's_intrinsic_spin_population": 0.41, "dipole_moment_D": 0.68, "highest_filled_level_eV": -6.89, "orbital_gap_eV": 2.85, "zero_point_energy_kJ_per_mol": 15.8, "entropy_at_298_K_J_per_mol_K": 362, "strongest_harmonic_infrared_bands_[cm⁻¹,km/mol]": [[210, 10], [320, 9], [399, 325], [523, 75], [555, 131]], "atoms_Å": "P 0.000 0.000 0.000; Cl -0.442 1.850 -0.665; Cl -1.047 -0.167 1.713; Cl 1.952 0.364 0.805; Cl -1.246 -1.163 -1.303"}}, {"species": "Cl", "name": "chlorine atom", "formula": "Cl", "smiles": "[Cl]", "spin": "doublet", "⟨S²⟩_in_ωB97M-V": 0.752}], "run_times": ["search over shapes, conformers and spins, with the learned potential OrbMol-v2, 2 runs (5 to 6 atoms): 18 to 22 s each on 4 vCPUs (AMD EPYC).", "PBE0-D3(BJ) relaxations and vibrations, in the DFT code, 3 runs (1 to 6 atoms): 5 to 277 s each on 4 vCPUs (AMD EPYC, Intel Xeon).", "single points in four functionals, with PBE0's charges and bond orders, in the DFT code, 3 runs (1 to 6 atoms): 7 to 62 s each on 4 vCPUs (AMD EPYC, Intel Xeon).", "CCSD(T) in a triple-zeta basis, and MP2 in a quadruple-zeta one, in the DFT code, 2 runs (5 to 6 atoms): 46 to 99 s each on 8 vCPUs (AMD EPYC).", "CCSD(T) in a triple-zeta basis, and MP2 in a quadruple-zeta one, in the DFT code (1 atoms): 4 s on 4 vCPUs (AMD EPYC).", "PBE0-D3(BJ) single points of the two unrelaxed fragments, in the DFT code (5 atoms): 8 s on 4 vCPUs (AMD EPYC)."]}